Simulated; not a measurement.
{"formula": "NbVCo2Sn2", "space_group": "Pm", "property": "relaxed structure and formation energy", "method": {"name": "r²SCAN", "program": "dft", "known_error": "On alloys and other crystals with few anions or none in our tests, it missed measured formation enthalpies by 0.05 eV per atom and volumes by 1.5% on average. Its competing phases and elements may have used any of our builds. Put on one zero, their energies agreed within 0.13 meV per atom in nine of ten, but about one magnetic run in fifty ended in another state."}, "notes": ["A learned potential took the relaxation's first steps, and DFT finished it. No distortion of lower symmetry was looked for, except any that an order of spins or orbitals brings, so the crystal may be unstable against one.", "The values with spin–orbit coupling rest on a further run, with no atom moved. All the others leave it out.", "The hull is built from a list of measured and predicted phases of these elements, in the same method. Most of those were relaxed by a learned potential and then loosely by DFT, which in a few left the potential's cell as it was.", "In our tests the cohesive energies of 22 transition metals missed by 0.4 eV per atom on average, and a compound carries its elements' errors in proportion.", "A label such as Nb1 counts that element's sites, in the structure's order.", "Our list of phases has no other structure of this formula, so none was compared.", "r²SCAN puts the magnetic metals Cr, Fe and Co too low in energy beside many of their compounds, so one that has been made can seem unstable, most of all where that element is among its competing phases. In our tests, the formation energies of CoSb, Co₂P, Zr₂Co, HfCo₂, FeGe, FeSi and Cr₃Si lay about 0.1 to 0.2 eV per atom above measured ones, but those of Pt's alloys with Cr or Fe (CrPt₃, FePt, FePt₃ and Fe₃Pt) lay about as far below.", "In an intermetallic compound, boride, carbide or silicide of a transition metal, the gap in r²SCAN can be too wide as well as too narrow."], "structure": {"cell": {"a": 8.271, "b": 4.14, "c": 12.409, "beta": 109.46}, "sites": [["Nb", "1a", 0, 0, 0], ["Nb", "1a", 0.2497, 0, 0.4989], ["Nb", "1a", 0.5015, 0, 0.0016], ["Nb", "1b", 0.1246, 0.5, 0.7487], ["V", "1a", 0.7507, 0, 0.5007], ["V", "1b", 0.376, 0.5, 0.2518], ["V", "1b", 0.6264, 0.5, 0.7509], ["V", "1b", 0.8758, 0.5, 0.2502], ["Co", "1a", 0.0577, 0, 0.6221], ["Co", "1a", 0.3161, 0, 0.1291], ["Co", "1a", 0.5656, 0, 0.6245], ["Co", "1a", 0.814, 0, 0.1296], ["Co", "1b", 0.1879, 0.5, 0.3724], ["Co", "1b", 0.441, 0.5, 0.8738], ["Co", "1b", 0.686, 0.5, 0.375], ["Co", "1b", 0.9334, 0.5, 0.8737], ["Sn", "1a", 0.1256, 0, 0.25], ["Sn", "1a", 0.3802, 0, 0.7489], ["Sn", "1a", 0.6275, 0, 0.2549], ["Sn", "1a", 0.8694, 0, 0.7475], ["Sn", "1b", 0.252, 0.5, 0.0032], ["Sn", "1b", 0.5055, 0.5, 0.5006], ["Sn", "1b", 0.7515, 0.5, 0.0026], ["Sn", "1b", 0.9931, 0.5, 0.4954]], "relaxed_in": "r²SCAN", "before_relaxation": {"source": "a calculated one from the Open Quantum Materials Database", "space_group": "Pm", "cell": {"a": 8.317, "b": 4.161, "c": 12.475, "beta": 109.46}, "sites": [["Nb", "1a", 0, 0, 0], ["Nb", "1a", 0.2498, 0, 0.4992], ["Nb", "1a", 0.5011, 0, 0.0014], ["Nb", "1b", 0.1247, 0.5, 0.7491], ["V", "1a", 0.7504, 0, 0.5003], ["V", "1b", 0.3758, 0.5, 0.2516], ["V", "1b", 0.6257, 0.5, 0.7502], ["V", "1b", 0.8754, 0.5, 0.2501], ["Co", "1a", 0.0577, 0, 0.6224], ["Co", "1a", 0.3159, 0, 0.1295], ["Co", "1a", 0.5653, 0, 0.6243], ["Co", "1a", 0.814, 0, 0.1296], ["Co", "1b", 0.1875, 0.5, 0.3723], ["Co", "1b", 0.4407, 0.5, 0.8737], ["Co", "1b", 0.6859, 0.5, 0.3744], ["Co", "1b", 0.9331, 0.5, 0.8734], ["Sn", "1a", 0.1253, 0, 0.2501], ["Sn", "1a", 0.3804, 0, 0.749], ["Sn", "1a", 0.6274, 0, 0.2547], ["Sn", "1a", 0.8687, 0, 0.7472], ["Sn", "1b", 0.2518, 0.5, 0.0033], ["Sn", "1b", 0.5057, 0.5, 0.5001], ["Sn", "1b", 0.7512, 0.5, 0.0021], ["Sn", "1b", 0.9926, 0.5, 0.4956]]}}, "values": {"formation_energy_eV_per_atom": -0.184, "energy_above_hull_meV_per_atom": 17, "cohesive_energy_eV_per_atom": 4.7, "band_gap_eV": 0.88, "gap_is_direct": false, "least_direct_gap_eV": 0.97, "density_g_per_cm3": 8.28, "volume_Å3_per_atom": 16.69, "magnetic_order": "none", "formation_energy_with_spin_orbit_eV_per_atom": -0.185, "band_gap_with_spin_orbit_eV": 0.88, "least_direct_gap_with_spin_orbit_eV": 0.94, "dimensions_of_bonding": 3, "is_polar": true, "nearest_neighbours_Å": {"Co–Sn": 2.47, "V–Co": 2.48, "Nb–Co": 2.54}, "neighbours": {"Nb1, Nb2, Nb3 and Nb4": "4 Co at 2.54 to 2.57 Å and 6 Sn at 2.91 to 2.98 Å", "V1, V2, V3 and V4": "4 Co at 2.48 to 2.55 Å and 6 Sn at 2.87 to 2.94 Å", "Co1, Co6 and Co8": "1 V at 2.48 to 2.50 Å, 4 Sn at 2.53 to 2.61 Å and 3 Nb at 2.54 to 2.56 Å", "Co2, Co4 and Co5": "4 Sn at 2.51 to 2.58 Å, 2 V at 2.49 to 2.52 Å and 2 Nb at 2.54 to 2.57 Å", "Co3": "4 Sn (1 at 2.47, 1 at 2.51 and 2 at 2.53 Å), 3 V (1 at 2.50 and 2 at 2.54 Å) and 1 Nb at 2.56 Å", "Co7": "4 Sn (1 at 2.48, 1 at 2.49 and 2 at 2.50 Å) and 4 V (1 at 2.51, 2 at 2.54 and 1 at 2.55 Å)", "Sn1 and Sn6": "4 Co at 2.49 to 2.58 Å, 2 Nb at 2.91 to 2.95 Å and 4 V at 2.90 to 2.93 Å", "Sn2 and Sn7": "4 Co at 2.51 to 2.61 Å, 2 V at 2.90 to 2.94 Å and 4 Nb at 2.92 to 2.96 Å", "Sn3": "4 Co (2 at 2.50 and 2 at 2.53 Å), 5 V (1 at 2.88 and 4 at 2.93 Å) and 1 Nb at 2.96 Å", "Sn4 and Sn8": "4 Co at 2.47 to 2.56 Å, 3 V at 2.87 to 2.90 Å and 3 Nb at 2.95 to 2.96 Å", "Sn5": "4 Co (2 at 2.54 and 2 at 2.59 Å), 1 V at 2.91 Å and 5 Nb (4 at 2.93 and 1 at 2.98 Å)"}, "lowest_mixture_of_other_formulas": [{"formula": "NbCoSn", "space_group": "F-43m", "share_of_atoms": 0.5, "formation_energy_eV_per_atom": -0.299, "structure_is_from": "the Materials Project"}, {"formula": "VCo", "space_group": "Pm-3m", "share_of_atoms": 0.333, "formation_energy_eV_per_atom": -0.155, "structure_is_from": "the Materials Project"}, {"formula": "Sn", "share_of_atoms": 0.167}], "energy_above_that_mixture_meV_per_atom": 17}, "notes_on_the_results": {"notes": ["The formation energy is relative to bcc Nb, bcc V, ferromagnetic fcc Co (lower in r²SCAN than its usual form) and grey Sn.", "No moments survive from a start with parallel spins.", "The band gap is indirect, from the zone-boundary point k = (0, 0.5, 0) to the zone-boundary point k = (0, 0.5, 0.5). At their nearest, the two edges' k-points lie 0.27 Å⁻¹ apart. The least direct gap lies at the zone-boundary point k = (0, 0.5, 0.5). Here k is in the reciprocal axes of the conventional cell."]}, "run_times": {"relaxation_and_ground_state": ["The learned potential PET-OMat, first guess at the structure, which DFT may not use (24 atoms): 8 s on 4 vCPUs (Intel Xeon).", "r²SCAN single point, 2 runs (24 atoms): 52 s (30 k-points) and 4.7 min (24 k-points, spin-polarised) on 4 vCPUs (Intel Xeon).", "r²SCAN single point, 2 runs (24 atoms): 40 s (120 k-points) and 79 s (144 k-points) on 16 vCPUs (Intel Xeon).", "r²SCAN relaxation (24 atoms, 48 k-points, 5 steps): 33 s on 16 vCPUs (Intel Xeon).", "r²SCAN single point with band energies, 2 runs (24 atoms, 60 k-points): 30 s (bands at 10 k-points) and 78 s (bands at 118 k-points) on 16 vCPUs (Intel Xeon).", "r²SCAN+SOC single point with band energies (24 atoms, 30 k-points, bands at 10 k-points): 43 s on 16 vCPUs (AMD EPYC).", "Together these used 1.7 vCPU-hours."]}}